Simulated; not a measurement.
{"film": "amorphous In–Ga–Zn oxide (In:Ga:Zn = 1:4:1)", "defect": "two H in an oxygen vacancy", "method": "Plane-wave PAW DFT in VASP 6.6.1, with the potentials In_d, Ga_d_GW, Zn, O and H, at 450 eV, in a periodic amorphous cell of about 72 metal atoms, made self-consistent at the one k-point (¼, ¼, ¼). Each run begins with a rough one in PBEsol, which in a charged cell gives a BRMIX warning, as it starts from neutral atoms. Every run is a single point at a structure that r²SCAN relaxed in our DFT code, in a cell that a learned potential had quenched. A defect's structure is a minimum from a search about one site. It needn't be the lowest there, nor its charge the stable one. The cell has one defect for about 100 O, and a uniform background cancels any charge. Its O are matched to the perfect film's by the least movement, which also names any vacant site, and a distance from the defect is from the nearest of that site and its H. r²SCAN and LAK are meta-GGAs, and HSE06 is a screened hybrid. A shift is a core electron's binding energy, as XPS sees it, less its element's mean in the perfect cell. An initial-state shift has no hole, and is that of the depth of r²SCAN's 1s level, for the metals too. A shift with the hole comes from the cost in total energy of taking an electron from one atom's O 1s, In 3d, Ga 2p or Zn 2p shell and out of the cell, while the valence electrons relax, without spin, and the atoms and the other core electrons are held. That cost less the 1s level's depth is set against its mean over eight O, or two atoms of that metal, drawn at random from the perfect cell, and the difference is added to the initial-state shift. A defect's cell is aligned with the perfect one on the levels of the half of the atoms that lie furthest from the defect. The atoms described are any hydroxyl's O, the nearest metal to any H on metal and, where electrons are trapped, the nearby metal or pair of metals whose spheres gain most s electrons in r²SCAN. Beside an H, those must also match the metals that hold the electrons in our DFT code. If that leaves no O or no metal, the most changed one is added, which is that within 4 Å whose 1s level the defect moves most, up or down. In, Ga and Zn count as bonded to O within 2.65, 2.35 and 2.5 Å, and to H within 2.45, 2.2 and 2.25, and H to O within 1.3.", "film's_making": "The film is modelled by 8 cubic, periodic and stoichiometric cells of 174 atoms, with no surface and no hydrogen of their own. A learned potential cooled each from a melt, at 10 K/ps from 1,900 to 700 K, at no pressure. r²SCAN relaxed the cells to zero pressure, though a cube keeps a shear stress of about 1 GPa, and aged them: it put a vacancy (neutral, and +2) or a proton at each O, or a hydride beside each metal atom, relaxed, undid that and relaxed again, and kept any form that was over 0.04 eV lower with no O–O or metal–metal bond. A wider search can still find lower ones. A sputtered or ALD film isn't made so, and its structure may differ.", "known_errors": "An initial-state shift can have the wrong sign beside a defect: in our first 450 or so defects, r²SCAN's hole added 0.4 to 1.0 eV at a hydroxyl, and took 0.3 to 1.0 eV from a metal with trapped electrons, 0.2 ± 0.1 from a hydride's metal and 0.1 ± 0.2 from an O beside a vacancy. Beside a charged defect that was alone, with no free carriers, the shifts would be roughly 0.2 eV higher for each positive charge and lower for each negative one, which can be 100% of them, and that isn't added. The few drawn atoms leave the zero of the shifts with a hole unsure by about 0.04 eV, or 8% of a shift of 0.5 eV. In five defects' cells, a cutoff of 600 eV or four k-points moved r²SCAN's shifts by at most 0.01 eV, or 2% of their mean size. Between gases, such shifts were within about 5% of those of PySCF with all electrons, though each metal had only two or three gases. No larger cell was tried, and no second code has repeated a film.", "lab_check": "Against hydroxyls' measured O 1s shifts in eight crystalline hydroxides and oxyhydroxides, r²SCAN's were 14% (0.16 eV) off on average, mostly too small, which passes our bar of 25%. LAK's and HSE06's were 12% off. In amorphous InGaZnO₄, ZnGa₂O₄ and ZnAl₂O₄, seven separations of O 1s from a metal's line, less the same in that metal's own oxide, were 92% (0.23 eV) off in r²SCAN, which misses that bar, though the sources themselves scatter by 0.1 to 0.3 eV. The shifts of metal–metal bonds in GaSe and InSe had the right sign and were 33% too small, but are too few for a test. No shift at a vacancy or a hydride was checked.", "series": "XPS shifts: pairs of H in oxygen vacancies in amorphous In–Ga–Zn oxide (In:Ga:Zn = 1:4:1)", "cell": {"name": "cell 4, site 108, from a later search", "atoms_with_no_defect": "In12 Ga48 Zn12 O102", "side_Å": 12.87, "film's_density_g/cm³": 5.53}, "charge": "+2", "hydrogen_is": "one H on metal and a hydroxyl", "metals_about_the_vacant_site_in_the_perfect_film": "Ga2Zn", "atoms_within_4_Å_of_the_defect_or_described_below,_by_their_numbers_in_this_cell,_xyz_in_Å": "the vacant site: 0.00 0.25 -0.05; H 173: 0.00 0.00 0.00; H 174: -0.65 0.67 3.04; O 151: -0.18 0.36 3.83; Ga 21: -0.96 -1.19 -0.49; Ga 34: 0.62 1.59 1.15; O 108: -1.18 1.84 1.59; O 120: -2.40 -0.48 2.83; Ga 45: -1.17 -1.23 4.23; Ga 43: 0.78 1.89 4.51; Ga 49: -2.92 1.20 2.18; O 152: 1.90 0.38 1.60; O 163: -1.75 -0.03 -1.85; Zn 63: -0.53 1.35 -2.30; O 154: 0.77 2.82 2.74; O 97: 0.19 -2.30 1.24; O 80: 0.94 2.73 -0.30; Ga 39: 1.78 -1.49 1.52; O 157: -0.07 -2.41 -1.59; Ga 12: -1.09 3.61 2.41; O 168: -2.55 -1.83 0.20; O 81: -2.80 3.05 3.13; O 93: 1.40 1.34 -2.79; O 158: -0.37 2.55 5.79; O 133: -2.19 -0.77 5.78; O 145: 2.76 -2.09 0.04; O 140: 2.35 0.99 4.81; O 102: -1.39 3.02 -1.71; Ga 20: 1.71 -2.84 -1.34; Ga 55: 2.60 2.61 -1.22; O 87: 0.11 -2.19 5.31; O 147: -1.64 -2.95 3.37; O 160: 3.51 0.98 -1.33; Ga 27: 2.73 -0.01 -2.74; O 109: -3.73 1.18 0.44; O 88: -4.58 1.17 3.19; Ga 52: -3.54 -2.00 2.50; In 7: -4.06 0.19 5.07; O 162: -3.06 1.86 6.00; In 1: -2.27 3.58 5.26", "about_this_form": ["The perfect film here is a lower form of the cell, to which the search for this defect led, though the drawn atoms are the first form's."], "atoms": [{"line": "O 1s of atom 151", "is": "a hydroxyl's O", "neighbours_(and_how_many_O_each_metal_has)": "Ga at 1.92 Å (5 O), Ga at 1.92 Å (5 O); H at 0.973 Å", "from_the_defect_Å": 0.97, "in_the_perfect_film": "Ga at 1.86 Å (5 O), Ga at 1.87 Å (4 O), Ga at 1.93 Å (5 O)", "moved_from_there_Å": 0.43, "initial-state_shift_in_r²SCAN_eV": 0.98, "of_which_the_change_from_the_perfect_film_eV": 1.05, "shift_with_the_hole_eV": {"r²SCAN": 1.71, "LAK": 1.89, "HSE06": 1.75}}, {"line": "Ga 2p of atom 21", "is": "the nearest metal to an H on metal", "neighbours": "O at 1.85, 1.86 and 1.95 Å; H at 1.61 Å; nearest metal Ga at 3.11 Å", "from_the_defect_Å": 1.61, "in_the_perfect_film": "O at 1.84, 1.85, 1.87, 2.00 and 2.29 Å; nearest metal Zn at 2.85 Å", "moved_from_there_Å": 0.06, "initial-state_shift_in_r²SCAN_eV": 0.32, "of_which_the_change_from_the_perfect_film_eV": 0.3, "shift_with_the_hole_eV": {"r²SCAN": 0.13, "LAK": 0.15, "HSE06": 0.13}}], "other_atoms_within_4_Å": {"columns": "the atom (and its neighbours), its distance from the defect in Å, its initial-state shift in r²SCAN, and the change in that from the perfect film, in eV", "rows": ["Ga 34 (4 O and 1 H, was 5 O) 1.90 0.76 0.63", "O 108 (Ga3) 1.93 0.36 0.49", "O 120 (Ga3) 2.11 0.04 0.28", "Ga 45 (5 O) 2.30 0.24 0.49", "Ga 43 (5 O, was 4 O) 2.39 0.46 0.21", "Ga 49 (5 O, was 4 O) 2.48 0.44 0.57", "O 152 (InGa2) 2.51 0.42 0.53", "O 163 (Ga2Zn) 2.53 0.03 0.46", "Zn 63 (4 O) 2.56 0.57 0.55", "O 154 (Ga4) 2.59 1.03 0.25", "O 97 (Ga2, was Ga3) 2.62 0.11 -0.02", "O 80 (Ga3) 2.67 0.91 0.13", "Ga 39 (4 O) 2.77 0.00 0.08", "O 157 (Ga3) 2.89 0.52 0.03", "Ga 12 (5 O) 3.03 0.81 0.47", "O 168 (InGa2) 3.15 0.39 0.14", "O 81 (InGa3, was InGa2) 3.20 0.75 0.90", "O 93 (Ga3Zn, was Ga2Zn) 3.26 0.79 0.31", "O 158 (In3Ga) 3.34 0.24 0.13", "O 133 (In2Ga2, was In2Ga) 3.46 0.20 0.63", "O 145 (Ga3) 3.46 0.59 0.03", "O 140 (InGa3) 3.50 0.15 0.01", "O 102 (InGa2Zn, was Ga2Zn) 3.52 0.49 0.07", "Ga 20 (4 O) 3.57 0.11 0.14", "Ga 55 (5 O, was 4 O) 3.71 0.54 0.26", "O 87 (GaZn3) 3.73 -0.02 0.13", "O 147 (Ga3Zn) 3.77 0.25 0.12", "O 160 (Ga3) 3.80 0.88 0.31", "Ga 27 (4 O) 3.84 0.36 0.23", "O 109 (Ga3) 3.88 0.71 0.11", "O 88 (InGa2Zn, was InGa2) 3.96 0.01 0.32", "Ga 52 (5 O) 3.97 -0.16 0.05", "In 7 (5 O) 3.99 -0.12 0.24", "O 162 (In3) 3.99 -0.52 0.36", "In 1 (6 O) 4.00 0.76 0.43"]}, "initial-state_shifts_in_r²SCAN_of_the_cell's_100_O_other_than_a_hydroxyl's": {"mean_change_from_the_perfect_film_of_the_22_within_4_Å_eV": 0.26, "greatest_eV": {"here": 1.07, "at_the_same_sites_in_the_perfect_film": 0.9}, "number_over_+0.8_eV": {"here": 8, "at_the_same_sites_in_the_perfect_film": 2}}, "rough_addition_to_the_shifts_beside_the_defect_if_it_were_alone,_with_no_background_or_free_carriers,_as_a_point_charge_in_the_film's_calculated_static_permittivity_eV": 0.44, "mean_seconds_for_one_hole_on_16_vCPUs,_with_the_last_two_starting_from_r²SCAN's_orbitals": {"the start in PBEsol": 278, "r²SCAN": 476, "LAK": 443, "HSE06": 2874}, "run_times": ["r²SCAN ground state, with core levels and field gradients, in VASP, 2 runs (174 to 175 atoms): 750 to 792 s each on 16 vCPUs (AMD EPYC).", "single points with a core hole in r²SCAN, then LAK, then HSE06, in VASP, 2 runs (175 atoms): 3,950 to 4,192 s each on 16 vCPUs (AMD EPYC).", "LAK ground state, with core levels and field gradients, in VASP (175 atoms): 1,273 s on 16 vCPUs (Intel Xeon).", "HSE06 ground state, with core levels and field gradients, in VASP (175 atoms): 3,572 s on 16 vCPUs (AMD EPYC)."]}